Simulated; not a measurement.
{"formula": "Cu4Se5S", "space_group": "Pmmn", "property": "orbital make-up of the electronic states", "method": {"name": "r²SCAN, with Löwdin's projections of the states", "program": "our DFT code", "known_error": "In our tests on 61 crystals, our DFT code and VASP agreed within 0.05 eV on a centre and 1 point on a share nine times in ten, but another choice of orbitals often changes a share by 10 to 60% of itself, and typically moves a centre by 0.1 eV, or by 0.3 for an early metal's d and 0.7 for a metal's p."}, "notes": ["Our DFT code projects the states on free atoms' orbitals, made orthogonal by Löwdin's method, and our own script averages over energy, so counts and shares are approximate.", "A shell's centre is the mean energy of the middle 80% of its filled states, over all its element's atoms, and its marks are the means around their 10% and 90% points. Its count includes its share of the bonds, so a formally empty shell has one too.", "Energies are from the Fermi level, and states are counted down to −12 eV, or −17 for Se 4p and S 3p. A shell may have gaps between its marks, so its centre is a mean and needn't be a level. Weight in a distant band can pull a mark far out, and the centre too.", "Densities of states are of both spins, and are converged to about 5%, except beside narrow peaks and in dips. Those at the Fermi level are averaged over about 0.1 eV, so beside a steep edge they take in its tail.", "The rest of the states lies in shells that aren't named, such as most elements' outer s, or in no orbital, as between the atoms. Most metals' empty p shells aren't projected on, so their neighbours' counts and shares take in part of that weight.", "These states are calculated without spin–orbit coupling, which would split Se 4p."], "values": {"filled_shells": {"Cu 3d": {"electrons_per_atom": 9.6, "centre_eV": -2.77, "lower_mark_eV": -4.2, "upper_mark_eV": -1.4}, "Se 4p": {"electrons_per_atom": 4.4, "centre_eV": -3.62, "lower_mark_eV": -6.4, "upper_mark_eV": -0.8}, "S 3p": {"electrons_per_atom": 4.8, "centre_eV": -3.69, "lower_mark_eV": -5.9, "upper_mark_eV": -0.7}}, "states_at_the_fermi_level_per_eV_per_atom": 0.64, "mean_states_per_eV_per_atom_in_ranges_from_the_fermi_level": {"−1.5 to 0 eV": 0.64, "−0.3 to 0 eV": 0.57, "0 to 0.3 eV": 0.59, "0 to 1.5 eV": 0.27}, "shares_at_the_fermi_level_percent": {"Se 4p": 54, "Cu 3d": 30, "S 3p": 11, "the rest": 5}, "states_at_the_fermi_level_per_eV_per_atom_of_its_element": {"Cu 3d": 0.48, "Se 4p": 0.7, "S 3p": 0.7}}, "structure": {"origin_choice": 2, "cell": {"a": 7.567, "b": 8.054, "c": 6.335}, "sites": [["Cu", "4e", 0.25, 0.508, 0.0043], ["Cu", "4f", 0.5123, 0.25, 0.5827], ["Se", "2a", 0.25, 0.25, 0.7881], ["Se", "8g", 0.0013, 0.6034, 0.7601], ["S", "2b", 0.25, 0.75, 0.21]], "relaxed_in": "r²SCAN", "starting_structure": "a calculated one from the Alexandria database"}, "ground_state": {"method": "r²SCAN", "program": "our DFT code", "energy_above_hull_meV_per_atom": 71, "magnetic_order": "none"}, "notes_on_the_results": {"notes": ["Within 1.5 eV of the Fermi level the density of states, per eV and atom and averaged over about 0.1 eV, is highest (0.97) at the lower end of that range. Unaveraged, it is under 0.002, as in a gap or a very light band, from about +0.97 to +1.27 eV."]}, "run_times": {"this_property": ["Our DFT code, r²SCAN single point with density of states (20 atoms, 150 k-points, 792-point k-mesh for the density of states): 71 s on 16 vCPUs (AMD EPYC)."]}}